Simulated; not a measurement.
{"formula": "LaInO3", "space_group": "Pnma", "property": "refractive index and optical absorption", "method": {"name": "r²SCAN by independent particles, moved to HSE06's gap, without excitons, local fields, phonons or spin–orbit coupling", "program": "dft", "known_error": "In our tests on 54 crystals with direct gaps over 1.2 eV, it missed the refractive index measured below the gap by 3% on average, while Abbe numbers were about a quarter too high, and absorption near the edge was often only half the measured."}, "notes": ["r²SCAN misplaces the f levels of La, so the transitions from or to them are unreliable.", "The remaining notes are on the crystal's structure and ground state.", "The gap in r²SCAN is typically 20 to 30% too narrow, by our tests."], "caution": "The crystal's structure or ground state is in some doubt; see the notes after the results.", "values": {"refractive_index_at_long_wavelengths": 2.04, "electronic_permittivity": 4.18, "refractive_index_at_589_nm": 2.09, "refractive_index_at_589_nm_by_polarisation": {"along a": 2.1, "along b": 2.07, "along c": 2.1}, "birefringence_at_long_wavelengths": 0.031, "birefringence_at_589_nm": 0.032, "abbe_number": 34, "onset_of_direct_absorption_at_1_per_μm_eV": 4.74, "onset_above_band_gap_eV": 0.43, "onset_of_direct_absorption_at_10_per_μm_eV": 5.21, "direct_absorption_at_589_nm_per_μm": 0, "efficiency_of_an_ideal_solar_cell_0.5_μm_thick_by_direct_absorption_percent": 0.0}, "structure": {"cell": {"a": 5.949, "b": 8.252, "c": 5.734}, "sites": [["La", "4c", 0.0533, 0.25, 0.4845], ["In", "4a", 0, 0, 0], ["O", "4c", 0.4552, 0.25, 0.6129], ["O", "8d", 0.1984, 0.5598, 0.6961]], "relaxed_in": "r²SCAN", "starting_structure": "a measured one from the Crystallography Open Database"}, "ground_state": {"method": "r²SCAN", "program": "dft", "energy_above_hull_meV_per_atom": 0, "magnetic_order": "none"}, "notes_on_the_results": {"notes": ["Every transition is moved up by 0.81 eV, which makes the least direct gap 4.31 eV, as in HSE06. That is also its band gap.", "The transition across r²SCAN's least direct gap, at Γ, is forbidden or nearly so: its Kane energy 2|p|²/m is under 0.01 eV. The first transition at that point whose mean Kane energy is 1 eV or more lies 0.40 eV higher.", "Direct absorption that is under 1 per μm, but can still matter in a thick piece, begins at the least direct gap of 4.31 eV.", "Some polarisation reaches 1 per μm at 4.71 eV, and at 4.84 eV all of them do, a spread of 0.14 eV. By axis, it is first reached at 4.76 eV along a, 4.71 eV along b and 4.84 eV along c.", "Up to 11 eV, the mean ε₂, smoothed, has peaks of 6.2 at 8.3 eV and 4.8 at 10.2 eV.", "The onsets share the error of HSE06's gap. In our tests on crystals other than halides to which it gave 4 to 6 eV, HSE06 missed 14 measured band gaps by 0.4 eV on average, nearly always too narrow, and 28 edges of absorption by as much, either way.", "The remaining notes are on the crystal's structure and ground state.", "Only estimates put some other structures of this formula higher, so one may still be lower. They rest partly on a stored DFT result in the DFT code's r²SCAN, and partly on structures that a learned potential relaxed, and DFT didn't."]}, "run_times": {"this_property": ["HSE06 single point with band energies (20 atoms, 24 k-points, bands at 2 k-points): 1.9 min on 16 vCPUs (AMD EPYC).", "r²SCAN single point with independent-particle optics, 2 runs (20 atoms, 72 k-points): 30 s (1 k-point for the optics, 80 empty bands) and 9.0 min (109 empty bands) on 4 vCPUs (Intel Xeon).", "Together these used 68 vCPU-minutes."]}}